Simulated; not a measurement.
{"formula": "Ba3Pa2PuAs6", "space_group": "C2/m", "property": "magnetic ground state among collinear orders", "method": {"name": "r²SCAN+rVV10", "program": "dft", "known_error": "On compounds of Ce, Yb and the actinides in our tests, it told rightly whether a magnet has a net moment or is an antiferromagnet in 29 of 41, and gave moments to 30 of 43 that have no magnetic order."}, "notes": ["The moments are spins alone, and a site's is that within a sphere whose radius is about 0.4 of its atom's shortest bond.", "A label such as As2 counts that element's sites, in the structure's order.", "The values with spin–orbit coupling rest on a further run, with no atom moved and the spins started along c. All the others leave it out. A small change in an actinide's spin doesn't show that the coupling matters little.", "The polarisation is averaged over about 0.1 eV.", "Few compounds of Pa have been made, so a missing competing phase is likelier than usual.", "A partly filled 5f shell has several states in r²SCAN, and a calculation can end in one that is up to 0.1 eV per atom above the lowest, with another gap and another ranking of the magnetic orders. In our tests, r²SCAN's volumes for metals with moments on plutonium ran from 6% too small to 10% too large.", "The moments on plutonium are the spins alone, without the orbital moment, which opposes the spin and is usually as large or larger. The real moments on plutonium, and their order, may be quite different, and in many such metals they vanish. With five 5f electrons plutonium's real moment is about 1 μB at most, and with six it is zero, so a larger spin here doesn't mean a larger real moment.", "r²SCAN+rVV10 can give a metal moments that are too large, or that the real one lacks, and can choose the wrong order."], "caution": "Some of these results are doubtful; see the notes after them.", "values": {"magnetic_order": "ferromagnetic", "kind_of_order_is_decided_in_this_method": false, "net_moment_μB_per_formula_unit": 5.61, "magnetisation_T": 0.18, "site_moments_μB": {"Pa": 0.18, "Pu": 4.88, "As2": -0.03}, "spin_polarisation_at_fermi_level_percent": 64, "with_spin_orbit": {"sizes_of_spin_moments_μB": {"Pa": 0.15, "Pu": 4.66}, "net_spin_moment_μB_per_formula_unit": 5.38}, "without_it_on_the_same_k_points": {"sizes_of_spin_moments_μB": {"Pa": 0.19, "Pu": 4.89}, "net_spin_moment_μB_per_formula_unit": 5.7}, "list_of_orders": [{"order": "parallel spins", "energy_meV_per_magnetic_atom": 0}, {"order": "spins opposed in 1/3 of the Pu–Pu pairs at 7.47 Å and half at 7.83 Å", "energy_meV_per_magnetic_atom": 0.8}, {"order": "spins opposed in 2/3 of the Pu–Pu pairs at 7.47 Å and none at 7.83 Å", "energy_meV_per_magnetic_atom": 3.3}, {"order": "spins opposed in none of the Pu–Pu pairs at 7.47 Å and all at 7.83 Å", "energy_meV_per_magnetic_atom": 8.1}]}, "structure": {"cell": {"a": 7.471, "b": 12.942, "c": 7.833, "beta": 108.54}, "sites": [["Ba", "2a", 0, 0, 0], ["Ba", "4g", 0, 0.3363, 0], ["Pa", "4h", 0, 0.1671, 0.5], ["Pu", "2d", 0, 0.5, 0.5], ["As", "4i", 0.2227, 0, 0.7042], ["As", "8j", 0.241, 0.3276, 0.7057]], "relaxed_in": "r²SCAN+rVV10", "starting_structure": "a calculated one from the Alexandria database"}, "ground_state": {"method": "r²SCAN+rVV10", "program": "dft", "energy_above_hull_meV_per_atom": 3}, "notes_on_the_results": {"notes": ["By their coarse meshes of k-points, the list's energies can be several meV off.", "The magnetic order is undecided, since the lowest states are too close to rank with confidence. One of them has opposed spins and no net moment, and the values are for another.", "This is the lowest state found from seven collinear starts. The list's distances and energies, per Pu, are from rougher runs with fewer k-points, on the structure relaxed from parallel spins. With the full k-points, and relaxed only where that promised a gain, the best other state of short period (spins opposed in 2/3 of the pairs at 7.47 Å and none at 7.83 Å) lies 5.0 meV per Pu higher. An order that turns over less often, as with two layers up and two down, or unevenly, as with one spin in four, lies closer to parallel spins, at +3.9 meV per Pu with the full k-points, but isn't counted as the best other state. The list leaves out further states, from +25 up.", "It isn't a half-metal: the minority spin has a gap of 0.91 eV, but the Fermi level lies 0.26 eV above it. DFT can miss strong correlation in the 5f bands of protactinium and plutonium, so the real states at the Fermi level may be quite different."]}}